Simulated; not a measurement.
{"formula": "Ag5AsS5", "space_group": "C2/m", "property": "relaxed structure and formation energy", "method": {"name": "r²SCAN", "program": "dft", "known_error": "On compounds other than oxides and halides in our tests, it missed measured formation enthalpies by 0.06 eV per atom and volumes by 1.6% on average. Its competing phases and elements may have used any of our builds. Put on one zero, their energies agreed within 0.13 meV per atom in nine of ten, but about one magnetic run in fifty ended in another state."}, "notes": ["A learned potential took the relaxation's first steps, and DFT finished it. No distortion of lower symmetry was looked for, except any that an order of spins or orbitals brings, so the crystal may be unstable against one.", "The hull is built from a list of measured and predicted phases of these elements, in the same method. Most of those were relaxed by a learned potential and then loosely by DFT, which in a few left the potential's cell as it was.", "In our tests the cohesive energies of 22 transition metals missed by 0.4 eV per atom on average, and a compound carries its elements' errors in proportion.", "The states at the Fermi level are averaged over about 0.1 eV.", "A label such as Ag1 counts that element's sites, in the structure's order.", "The formation energy is relative to fcc Ag, black As (not its usual form) and orthorhombic S₈.", "Our list of phases has no other structure of this formula, so none was compared."], "structure": {"cell": {"a": 11.963, "b": 5.081, "c": 7.331, "beta": 107.88}, "sites": [["Ag", "2a", 0, 0, 0], ["Ag", "4i", 0.3387, 0, 0.6791], ["Ag", "4i", 0.3471, 0, 0.1526], ["As", "2c", 0, 0, 0.5], ["S", "2d", 0, 0.5, 0.5], ["S", "4i", 0.1475, 0, 0.3168], ["S", "4i", 0.1649, 0, 0.8255]], "relaxed_in": "r²SCAN", "before_relaxation": {"source": "a calculated one from the Alexandria database", "space_group": "C2/m", "cell": {"a": 12.049, "b": 5.115, "c": 7.392, "beta": 107.97}, "sites": [["Ag", "2a", 0, 0, 0], ["Ag", "4i", 0.34, 0, 0.6789], ["Ag", "4i", 0.3465, 0, 0.1537], ["As", "2c", 0, 0, 0.5], ["S", "2d", 0, 0.5, 0.5], ["S", "4i", 0.146, 0, 0.3166], ["S", "4i", 0.1666, 0, 0.8228]]}}, "values": {"formation_energy_eV_per_atom": -0.055, "energy_above_hull_meV_per_atom": 96, "cohesive_energy_eV_per_atom": 2.96, "band_gap_eV": 0.0, "states_at_fermi_level_per_eV_per_atom": 0.38, "unenhanced_sommerfeld_coefficient_mJ_per_K2_per_mol_of_atoms": 0.89, "density_g_per_cm3": 6.07, "volume_Å3_per_atom": 19.27, "magnetic_order": "none", "dimensions_of_bonding": 3, "is_polar": false, "nearest_neighbours_Å": {"Ag–S": 2.45, "As–S": 2.52}, "neighbours": {"Ag1": "4 S (2 at 2.45 and 2 at 2.66 Å) [AgS₄ square]", "Ag2": "5 S at 2.55 to 2.92 Å [AgS₅ square pyramid]", "Ag3": "5 S at 2.55 to 2.99 Å [AgS₅ square pyramid]", "As": "6 S (2 at 2.52, 2 at 2.54 and 2 at 2.59 Å) [AsS₆ octahedron]", "S1": "2 As at 2.54 Å and 4 Ag (2 at 2.64 and 2 at 2.65 Å)", "S2": "5 Ag (3 at 2.45 to 2.55 and 2 at 2.92 to 2.99 Å) and 1 As at 2.52 Å", "S3": "5 Ag at 2.55 to 2.70 Å and 1 As at 2.59 Å"}, "shortest_distances_of_other_pairs_Å": {"Ag–Ag": 3.44}, "lowest_mixture_of_other_formulas": [{"formula": "Ag7AsS6", "space_group": "P2_13", "share_of_atoms": 0.636, "formation_energy_eV_per_atom": -0.151, "structure_is_from": "the Materials Project"}, {"formula": "Ag3AsS4", "space_group": "Pmn2_1", "share_of_atoms": 0.364, "formation_energy_eV_per_atom": -0.151, "structure_is_from": "the Materials Project"}], "energy_above_that_mixture_meV_per_atom": 96}, "notes_on_the_results": {"notes": ["Through its 4 S, Ag1 shares edges with 2 Ag and 2 As, and corners with 12 Ag (Ag–S–Ag 85 to 176°). Through its 5 S, Ag2 shares edges with 5 Ag and 3 As, and corners with 9 Ag (Ag–S–Ag 81 to 180°). Through its 5 S, Ag3 shares edges with 6 Ag and 2 As, and corners with 7 Ag (Ag–S–Ag 81 to 180°) and 2 As. Through its 6 S, As shares edges with 12 Ag, and corners with 4 Ag and 2 As (As–S–As 180°).", "No lower state came from starting with parallel spins. The first, coarse run had moments, which died in the relaxation."]}, "run_times": {"relaxation_and_ground_state": ["The learned potential PET-MAD, first guess at the structure, which DFT may not use (11 atoms): 9 s on 4 vCPUs (AMD EPYC).", "r²SCAN single point, 2 runs (11 atoms): 14 s (36 k-points, spin-polarised) and 14 s (192 k-points, light settings) on 4 vCPUs (AMD EPYC).", "r²SCAN single point, 3 runs (11 atoms): from 9 s (192 k-points, spin-polarised, light settings) to 16 s (450 k-points) on 16 vCPUs (AMD EPYC), summing to 35 s.", "r²SCAN relaxation, 3 runs (11 atoms): from 14 s to 30 s (both of those: 200 k-points, spin-polarised, 6 steps) on 16 vCPUs, summing to 63 s.", "r²SCAN single point with band energies (11 atoms, 240 k-points, bands at 282 k-points): 23 s on 16 vCPUs (AMD EPYC).", "Together these used 35 vCPU-minutes."]}}